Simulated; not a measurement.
{"formula": "Bi2InO4Br", "space_group": "P4/mmm", "property": "spin–orbit splittings at the band edges", "method": {"name": "r²SCAN with spin–orbit coupling", "program": "dft", "known_error": "In our tests on 11 semiconductors with no atom heavier than tellurium, r²SCAN's split-off energies were typically 5% under the measured ones (in Carrier and Wei, arXiv:cond-mat/0403409), while its gaps are usually too narrow, and its spin splittings have had only one test against measurement (Sakano et al., arXiv:1205.3005)."}, "notes": ["The bands, and so the gap, were made self-consistent with spin–orbit coupling, with no atom moved.", "The crystal has an inversion, which with time reversal keeps every level twofold, so no band's spins are split.", "The remaining notes are on the crystal's structure and ground state.", "The gap of an oxide of Zn, Cd, In or tetravalent Sn in r²SCAN is often half the real one.", "With spin–orbit coupling a gap in r²SCAN is usually too narrow, so it needn't be nearer the real one than the gap without."], "values": {"r²SCAN_gap_without_the_coupling_eV": 1.98, "r²SCAN_gap_with_the_coupling_eV": 1.75, "valence_top_at": "R", "conduction_bottom_at": "Γ", "valence_spin_splitting_meV": 0, "valence_spin_splitting_coefficient_α_eV_Å": 0, "conduction_spin_splitting_meV": 0, "conduction_spin_splitting_coefficient_α_eV_Å": 0}, "structure": {"cell": {"a": 3.823, "c": 9.25}, "sites": [["Bi", "2g", 0, 0, 0.2646], ["In", "1c", 0.5, 0.5, 0], ["O", "4i", 0, 0.5, 0.1427], ["Br", "1d", 0.5, 0.5, 0.5]], "relaxed_in": "r²SCAN", "starting_structure": "a calculated one, made by putting other elements into a structure from the Materials Project or the Crystallography Open Database and relaxing it with the learned potential PET-OMat"}, "ground_state": {"method": "r²SCAN", "program": "dft", "energy_above_hull_meV_per_atom": 18, "magnetic_order": "none"}, "notes_on_the_results": {"notes": ["Without the coupling, neither edge is a threefold level that lies clear of the other bands, so no split-off energy is given."]}, "run_times": {"this_property": ["r²SCAN+SOC single point with band energies (8 atoms, 72 k-points, with a search for the band edges over many further k-points): 14 s on 16 vCPUs (Intel Xeon)."]}}